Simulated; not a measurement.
{"formula": "CuFeRhO4", "space_group": "P4_122", "property": "magnetic ground state among collinear orders", "method": {"name": "r²SCAN+U (U = 3 eV on Cu and 2.5 eV on Fe)", "program": "dft", "known_error": "On oxides and halides with a U in our tests, it told rightly whether a magnet has a net moment or is an antiferromagnet in 158 of 184, missed measured ordered moments by 0.3 μB on average, and gave an order to 10 of 11 that really have none. Its competing phases and elements may have used any of our builds. Put on one zero, their energies agreed within 0.13 meV per atom in nine of ten, but about one magnetic run in fifty ended in another state."}, "notes": ["The moments are spins alone, and a site's is that within a sphere whose radius is about 0.4 of its atom's shortest bond.", "A label such as O1 counts that element's sites, in the structure's order.", "In our tests on ten oxides and oxychlorides of divalent Cu, the gap in r²SCAN with a U missed measured ones by 0.4 eV on average, and was from 1.0 too narrow to 0.4 too wide.", "Where Cu is beyond divalent, the gap and the moments can be false: r²SCAN with a U gave both to LaCuO₃, whose films are paramagnetic metals (Wang et al., arXiv:2504.07369, 2025)."], "caution": "Some of these results are doubtful; see the notes after them.", "structure": {"cell": {"a": 6.161, "c": 7.868}, "sites": [["Cu", "4c", 0.2545, 0.2545, 0.375], ["Fe", "4a", 0, 0.2489, 0], ["Rh", "4b", 0.5, 0.2463, 0], ["O", "8d", 0.0309, 0.2476, 0.744], ["O", "8d", 0.2495, 0.4635, 0.0073]], "relaxed_in": "r²SCAN+U (U = 3 eV on Cu and 2.5 eV on Fe)", "starting_structure": "a calculated one from the Open Quantum Materials Database"}, "values": {"magnetic_order": "ferrimagnetic", "kind_of_order_is_decided_in_this_method": true, "net_moment_μB_per_formula_unit": 4.0, "magnetisation_T": 0.62, "site_moments_μB": {"Cu": -0.57, "Fe": 3.97, "Rh": -0.05, "O1": 0.15, "O2": 0.03}, "list_of_orders": [{"order": "the ground state's order (spins opposed in none of the Fe–Fe pairs at 2.93 Å, all of the Cu–Fe pairs at 3.34 Å and none of the Cu–Cu pairs at 3.61 Å)", "energy_meV_per_magnetic_atom": -49}, {"order": "spins opposed in half of the Fe–Fe pairs at 2.93 Å, 3/4 of the Cu–Fe pairs at 3.34 Å and half of the Cu–Cu pairs at 3.61 Å", "energy_meV_per_magnetic_atom": -26}, {"order": "spins opposed in all of the Fe–Fe pairs at 2.93 Å, half of the Cu–Fe pairs at 3.34 Å and half of the Cu–Cu pairs at 3.61 Å", "energy_meV_per_magnetic_atom": -19.5}, {"order": "parallel spins", "energy_meV_per_magnetic_atom": 0}]}, "ground_state": {"method": "r²SCAN+U", "program": "dft", "energy_above_hull_meV_per_atom": 43}, "notes_on_the_results": {"notes": ["By their coarse meshes of k-points, the list's energies can be several meV off.", "Spins are parallel out to 2.93 Å, and opposed in all of the Cu–Fe pairs at 3.34 Å and in all at 3.58 Å.", "This is the lowest state found from 78 collinear starts. The list's distances and energies, per Cu or Fe atom, are from rougher runs with fewer k-points, on one structure close to the final one. With the two compared states relaxed and with the full k-points, this state lies 47 meV per Cu or Fe atom below parallel spins. The list leaves out further states, from −18.1 up.", "The electrons with a U may settle in several states, and this is the lowest that a search found in this cell."]}}